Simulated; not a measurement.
{"formula": "FeIr2Zn", "space_group": "C2/m", "property": "relaxed structure and formation energy", "method": {"name": "r²SCAN", "program": "dft", "known_error": "On magnetic metals in our tests, it missed measured formation enthalpies by 0.08 eV per atom and volumes by 2% on average. Its competing phases and elements may have used any of our builds. Put on one zero, their energies agreed within 0.13 meV per atom in nine of ten, but about one magnetic run in fifty ended in another state."}, "notes": ["A learned potential took the relaxation's first steps, and DFT finished it. No distortion of lower symmetry was looked for, except any that an order of spins or orbitals brings, so the crystal may be unstable against one.", "The values with spin–orbit coupling rest on a further run, with no atom moved and the spins started along c. All the others leave it out.", "The hull is built from a list of measured and predicted phases of these elements, in the same method. Most of those were relaxed by a learned potential and then loosely by DFT, which in a few left the potential's cell as it was.", "In our tests the cohesive energies of 22 transition metals missed by 0.4 eV per atom on average, and a compound carries its elements' errors in proportion.", "The states at the Fermi level are averaged over about 0.1 eV.", "The formation energy is relative to ferromagnetic bcc Fe, fcc Ir and hcp Zn.", "r²SCAN puts the magnetic metals Cr, Fe and Co too low in energy beside many of their compounds, so one that has been made can seem unstable, most of all where that element is among its competing phases. In our tests, the formation energies of CoSb, Co₂P, Zr₂Co, HfCo₂, FeGe, FeSi and Cr₃Si lay about 0.1 to 0.2 eV per atom above measured ones, but those of Pt's alloys with Cr or Fe (CrPt₃, FePt, FePt₃ and Fe₃Pt) lay about as far below.", "r²SCAN can give a metal moments that are too large, or that the real one lacks, and can choose the wrong order."], "structure": {"cell": {"a": 8.518, "b": 2.751, "c": 4.757, "beta": 100.96}, "sites": [["Fe", "2a", 0, 0, 0], ["Ir", "4i", 0.2533, 0, 0.7541], ["Zn", "2d", 0, 0.5, 0.5]], "relaxed_in": "r²SCAN", "before_relaxation": {"source": "a calculated one from the Alexandria database", "space_group": "C2/m", "cell": {"a": 8.697, "b": 2.74, "c": 4.748, "beta": 100.67}, "sites": [["Fe", "2a", 0, 0, 0], ["Ir", "4i", 0.2539, 0, 0.7541], ["Zn", "2d", 0, 0.5, 0.5]]}}, "values": {"formation_energy_eV_per_atom": -0.156, "energy_above_hull_meV_per_atom": 87, "cohesive_energy_eV_per_atom": 5.25, "band_gap_eV": 0.0, "states_at_fermi_level_per_eV_per_atom": 0.54, "unenhanced_sommerfeld_coefficient_mJ_per_K2_per_mol_of_atoms": 1.26, "density_g_per_cm3": 15.34, "volume_Å3_per_atom": 13.68, "magnetic_order": "ferromagnetic", "kind_of_order_is_decided_in_this_method": true, "net_moment_μB_per_formula_unit": 3.82, "formation_energy_with_spin_orbit_eV_per_atom": -0.154, "band_gap_with_spin_orbit_eV": 0.0, "states_at_fermi_level_with_spin_orbit_per_eV_per_atom": 0.58, "dimensions_of_bonding": 3, "is_polar": false, "nearest_neighbours_Å": {"Fe–Ir": 2.6, "Ir–Zn": 2.62}, "neighbours": {"Fe": "6 Ir (4 at 2.60 and 2 at 2.64 Å), 4 Zn at 2.75 Å and 2 Fe at 2.75 Å [cuboctahedron]", "Ir": "3 Fe (2 at 2.60 and 1 at 2.64 Å), 3 Zn (1 at 2.62 and 2 at 2.65 Å) and 6 Ir (2 at 2.72, 2 at 2.75 and 2 at 2.77 Å) [cuboctahedron]", "Zn": "6 Ir (2 at 2.62 and 4 at 2.65 Å), 4 Fe at 2.75 Å and 2 Zn at 2.75 Å [cuboctahedron]"}, "lowest_mixture_of_other_formulas": [{"formula": "FeIr", "space_group": "Pm-3m", "share_of_atoms": 0.5, "formation_energy_eV_per_atom": -0.2, "structure_is_by_analogy": true}, {"formula": "IrZn", "space_group": "C2/m", "share_of_atoms": 0.5, "formation_energy_eV_per_atom": -0.24, "structure_is_from": "OQMD"}], "energy_above_that_mixture_meV_per_atom": 65}, "notes_on_the_results": {"notes": ["The crystal lies 87 meV per atom above another structure of this formula, one built by analogy with a form of FeRh₂Zn, in space group Fm-3m. That structure has a formation energy of −0.242 eV per atom and 13.5 Å³ per atom, and is listed with 4 atoms in its primitive cell. On its own mesh of k-points, that structure's gap is zero in r²SCAN."]}, "run_times": {"relaxation_and_ground_state": ["The learned potential PET-OMat, first guess at the structure, which DFT may not use (4 atoms): 8 s on 4 vCPUs (Intel Xeon).", "r²SCAN single point, 13 runs (4 atoms): from 13 s (192 k-points, spin-polarised) to 33 s (1,024 k-points, spin-polarised, light settings) on 4 vCPUs (Intel Xeon), summing to 4.8 min.", "r²SCAN single point, 11 runs (spin-polarised): from 9 s (8 atoms, 480 k-points, light settings) to 2.0 min (16 atoms, 1,080 k-points) on 16 vCPUs, summing to 5.3 min.", "r²SCAN relaxation, 8 runs (spin-polarised): from 17 s (4 atoms, 800 k-points, 6 steps) to 1.8 min (16 atoms, 1,080 k-points, 4 steps) on 16 vCPUs (Intel Xeon), summing to 5.4 min.", "r²SCAN single point with band energies, 2 runs (4 atoms, 4,320 k-points, spin-polarised): 35 s (bands at 530 k-points) and 48 s (bands at 529 k-points) on 16 vCPUs (Intel Xeon).", "r²SCAN single point with density of states (4 atoms, 2,940 k-points, spin-polarised): 63 s on 16 vCPUs (Intel Xeon).", "r²SCAN+SOC single point with density of states (4 atoms, 2,940 k-points): 1.8 min on 16 vCPUs (Intel Xeon).", "Together these used 4.3 vCPU-hours."]}}